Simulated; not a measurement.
{"formula": "Pd2Br5Cl", "space_group": "Amm2", "property": "relaxed structure and formation energy", "method": {"name": "r²SCAN+rVV10", "program": "dft", "known_error": "On crystals of molecules or chains in our tests, it missed measured formation enthalpies by 0.07 eV per atom and volumes by 3% on average. Its competing phases and elements may have used any of our builds. Put on one zero, their energies agreed within 0.13 meV per atom in nine of ten, but about one magnetic run in fifty ended in another state."}, "notes": ["A learned potential took the relaxation's first steps, and DFT finished it. No distortion of lower symmetry was looked for, except any that an order of spins or orbitals brings, so the crystal may be unstable against one.", "The hull is built from a list of measured and predicted phases of these elements, in the same method. Most of those were relaxed by a learned potential and then loosely by DFT, which in a few left the potential's cell as it was.", "In our tests the cohesive energies of 22 transition metals missed by 0.4 eV per atom on average, and a compound carries its elements' errors in proportion.", "The states at the Fermi level are averaged over about 0.1 eV.", "A label such as Br1 counts that element's sites, in the structure's order.", "The formation energy is relative to fcc Pd (ferromagnetic in r²SCAN+rVV10, unlike the real metal; the moments lower that metal by about 10 meV per Pd atom), solid Br₂ and Cl₂ molecules.", "Our list of phases has no other structure of this formula, so none was compared.", "Without a U, r²SCAN+rVV10 can turn an insulating oxide or halide with moments into a metal.", "r²SCAN+rVV10 can give a metal moments that are too large, or that the real one lacks, and can choose the wrong order."], "caution": "Some of these results are doubtful; see the notes after them.", "values": {"formation_energy_eV_per_atom": -0.337, "energy_above_hull_meV_per_atom": 65, "cohesive_energy_eV_per_atom": 2.54, "band_gap_eV": 0.0, "states_at_fermi_level_per_eV_per_atom": 0.35, "unenhanced_sommerfeld_coefficient_mJ_per_K2_per_mol_of_atoms": 0.83, "density_g_per_cm3": 5.09, "volume_Å3_per_atom": 26.44, "magnetic_order": "ferromagnetic", "kind_of_order_is_decided_in_this_method": false, "net_moment_μB_per_formula_unit": 2.0, "dimensions_of_bonding": 1, "is_polar": true, "nearest_neighbours_Å": {"Pd–Cl": 2.43, "Pd–Br": 2.53}, "neighbours": {"Pd": "1 Cl at 2.43 Å, 5 Br (1 at 2.53 and 4 at 2.55 Å) and 2 Pd at 3.07 and 3.09 Å [PdClBr₅ octahedron, angles 86 to 94°]", "Br1": "2 Pd at 2.53 Å (75° apart)", "Br2": "2 Pd at 2.55 Å (74° apart)", "Br3": "2 Pd at 2.55 Å (74° apart)", "Cl": "2 Pd at 2.43 Å (78° apart)"}, "lowest_mixture_of_other_formulas": [{"formula": "PdBr3", "space_group": "C2/c", "share_of_atoms": 0.833, "formation_energy_eV_per_atom": -0.351, "structure_is_by_analogy": true}, {"formula": "PdCl3", "space_group": "C2/c", "share_of_atoms": 0.167, "formation_energy_eV_per_atom": -0.661, "structure_is_by_analogy": true}], "energy_above_that_mixture_meV_per_atom": 65}, "structure": {"cell": {"a": 6.157, "b": 10.964, "c": 6.267}, "sites": [["Pd", "4c", 0.2507, 0, 0], ["Br", "2a", 0, 0, 0.3193], ["Br", "4d", 0, 0.1595, 0.8347], ["Br", "4e", 0.5, 0.16, 0.1659], ["Cl", "2b", 0.5, 0, 0.6989]], "relaxed_in": "r²SCAN+rVV10", "before_relaxation": {"source": "a calculated one from the Open Quantum Materials Database", "space_group": "Amm2", "cell": {"a": 6.232, "b": 11.865, "c": 6.807}, "sites": [["Pd", "4c", 0.2504, 0, 0], ["Br", "2a", 0, 0, 0.2945], ["Br", "4d", 0, 0.1485, 0.8456], ["Br", "4e", 0.5, 0.1495, 0.1529], ["Cl", "2b", 0.5, 0, 0.7243]]}}, "notes_on_the_results": {"notes": ["Through its 5 Br and 1 Cl, Pd shares faces with 2 Pd.", "The strongest bonds, judged by their lengths, form chains, and the shortest contact between those is Br–Br at 3.67 Å.", "The magnetic order is undecided, since the lowest states are too close to rank with confidence."]}, "run_times": {"relaxation_and_ground_state": ["The learned potential PET-MAD, first guess at the structure, which DFT may not use (8 atoms): 11 s on 4 vCPUs (Intel Xeon).", "r²SCAN+rVV10 single point, 7 runs (8 atoms): from 10 s (96 k-points, light settings) to 27 s (96 k-points, spin-polarised, light settings) on 4 vCPUs (Intel Xeon), summing to 2.2 min.", "r²SCAN+rVV10 single point, 14 runs (spin-polarised, light settings): from 7 s to 32 s (both of those: 16 atoms, 48 k-points) on 16 vCPUs (Intel Xeon), summing to 3.5 min.", "r²SCAN+rVV10 relaxation, 6 runs (spin-polarised): from 24 s (8 atoms, 180 k-points, 7 steps) to 85 s (16 atoms, 256 k-points, 5 steps) on 16 vCPUs (Intel Xeon), summing to 4.3 min.", "r²SCAN+rVV10 single point with band energies, 3 runs (8 atoms, 512 k-points, spin-polarised): from 24 s (bands at 10 k-points) to 42 s (bands at 186 k-points) on 16 vCPUs (Intel Xeon), summing to 91 s.", "Together these used 2.7 vCPU-hours."]}}